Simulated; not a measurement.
{"formula": "MnAu4In", "space_group": "P4/mmm", "property": "electric field gradients and quadrupole couplings", "method": {"name": "r²SCAN", "program": "dft", "known_error": "These runs use the DFT code's usual PAW data, as the ground state did."}, "notes": ["The gradients are for atoms at rest. Vzz is the tensor's principal value of largest size. A coupling is the size of eQVzz/h, for the isotope's tabulated quadrupole moment Q (Stone, IAEA, INDC(NDS)-0833, 2021). A site's number counts its element's sites in the structure's order.", "Spin–orbit coupling is left out, which can move the gradients at and beside Au and In. In our tests it moved some heavy elements' by next to nothing, and Bi's in Bi₂Se₃ by over half.", "The gradients are those of the magnetic state, whose order, uneven filling of the orbitals or slight distortion can give a site a gradient or an asymmetry that the structure's symmetry forbids. Where it makes a site's atoms differ, the largest is given. An NQR line leaves out the hyperfine field of that order, which would split it.", "The remaining notes are on the crystal's structure and ground state.", "r²SCAN can give a metal moments that are too large, or that the real one lacks, and can choose the wrong order."], "caution": "Some of these results are doubtful; see the notes after them.", "values": {"sites": {"Mn": {"Vzz_1e21_V_per_m2": -1.69, "asymmetry": 0.0, "isotope": "55Mn", "quadrupole_coupling_size_MHz": 13.5, "highest_NQR_line_MHz": 4.05}, "Au1": {"Vzz_1e21_V_per_m2": -12.5, "asymmetry": 0.0, "Vzz_axis": "along c (along its bonds to Au and Mn)", "isotope": "197Au", "quadrupole_coupling_size_MHz": 165, "highest_NQR_line_MHz": 82.6}, "Au2": {"Vzz_1e21_V_per_m2": -11.6, "asymmetry": 0.0, "Vzz_axis": "along c (along its bonds to Au and In)", "isotope": "197Au", "quadrupole_coupling_size_MHz": 153, "highest_NQR_line_MHz": 76.5}, "In": {"Vzz_1e21_V_per_m2": -4.56, "asymmetry": 0.0, "isotope": "115In", "quadrupole_coupling_size_MHz": 85.1, "highest_NQR_line_MHz": 14.2}}}, "structure": {"cell": {"a": 3.541, "c": 8.624}, "sites": [["Mn", "1a", 0, 0, 0], ["Au", "2g", 0, 0, 0.3276], ["Au", "2h", 0.5, 0.5, 0.1584], ["In", "1d", 0.5, 0.5, 0.5]], "relaxed_in": "r²SCAN", "starting_structure": "a calculated one from the Alexandria database"}, "ground_state": {"method": "r²SCAN", "program": "dft", "energy_above_hull_meV_per_atom": 38, "magnetic_order": "antiferromagnetic"}, "notes_on_the_results": {"notes": ["By Löwdin's projections in the DFT code, Au1's d orbitals hold 9.71 electrons, and dxy + dx²−y² − (dxz + dyz)/2 − dz² is 0.00, with z along the axis of Vzz; Au2's d orbitals hold 9.73 electrons, and dxy + dx²−y² − (dxz + dyz)/2 − dz² is +0.03, with z along the axis of Vzz. These counts move charge from anions to cations, so they compare only between sites with like neighbours, and to about 0.03 electron. A positive imbalance makes Vzz more positive, but uneven p orbitals, which aren't counted, often outweigh it.", "The gradient at Au1 and Au2 is less sure than the known error says. Those of linear gold(I) were 11 to 38% too small, and those of square-planar gold(III) up to 1.9 mm/s off, most of all where the measured one is near zero.", "At Mn and In, a coarser mesh of k-points may change the gradient by up to a quarter, or by 0.04 × 10²¹ V/m² where it is small.", "The remaining notes are on the crystal's structure and ground state.", "Against the structure on which the magnetic orders were first compared, the lowest one's relaxation strains the crystal by up to 2.4%."]}, "run_times": {"this_property": ["r²SCAN single point with electric field gradients (12 atoms, 900 k-points, spin-polarised): 25 s on 16 vCPUs (Intel Xeon).", "r²SCAN single point with electric field gradients on a coarser k-mesh as a check (12 atoms, 392 k-points, spin-polarised): 33 s on 4 vCPUs (Intel Xeon).", "r²SCAN single point (12 atoms, 392 k-points, spin-polarised): 16 s on 16 vCPUs (AMD EPYC).", "Together these used 13 vCPU-minutes."]}}